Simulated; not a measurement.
{"material": "amorphous B₄₆H₂₉C₁₅N₁₀ at 2.484 g/cm³", "nominal_atomic_percent": {"B": 46.0, "C": 15.0, "H": 29.0, "N": 10.0}, "how_its_cells_were_made": "Learned potentials (NEPs) cooled 6 melts of about 126 atoms (starting temperature 3400 to 4000 K) at 120 to 560 K/ps, at the stated density. Of several coolings of each, the amorphous one of lowest energy was annealed by the learned potential PET-MAD. The amorphous ones were 6 from NEP89. VASP, in r²SCAN+rVV10 without spin, then relaxed each glass's atoms at 0 K. Springs hindered gas molecules from forming while it was hot. The density is an input. So fast a quench leaves far more dangling bonds than a real film has, and the composition may really crystallise or unmix.", "cells": 6, "density": {"method": "It's an input.", "g_per_cm3": 2.48}, "pressure": {"method": "The static pressure at that density, in r²SCAN+rVV10 by our DFT code.", "known_error": "It was within 1.5 GPa of VASP's in 19 films. It depends on the quench, and isn't a prediction of a deposited film's stress.", "caution": "Some of these results are doubtful; see the notes after them.", "gpa": 25.1, "notes_on_the_results": {"caution": ["At this density the quenched network is strongly compressed, so the values below aren't those of a film that is free of stress."]}}, "thermal_conductivity": {"method": "Calculated by the harmonic theory of Allen and Feldman, in r²SCAN+rVV10 without spin, by our plane-wave PAW DFT code. That relaxed each cell's atoms again at its volume, to 0.003 eV/Å, and found its force constants by perturbation theory, at 500 eV and the k-point (¼, ¼, ¼). They were interpolated to 4×4×4 wavevectors, with the long-ranged forces of the Born charges. A mode's diffusivity sums its couplings to the others by the heat flux, and we gave that sum's delta function a Gaussian's standard deviation of 2.3 to 2.4 meV, which is four spacings of the lower half of the modes. The modes have Bose–Einstein statistics, and the structure is frozen at every temperature. Anharmonicity, the long free paths of sound waves, any electrons' heat and a film's interfaces are left out.", "known_error": "It failed its check, and can read far too low. For 17 films of silicon nitride, silicon and carbon at room temperature, it gave a median 0.7 of the measured value, and 0.4 to 1.0 for eight in ten. It told them apart no better than one constant does. Hydrogenated silicon came out at a third of the measured value, and a bulk diamond-like carbon at under a tenth. Three carbon films read 0.8 to 1.5 at room temperature, and 0.4 to 0.9 at 100 K.", "numerical_tests": "In tests on ten networks' cells, more k-points moved the value at 300 K by 1% or less, and the Born charges' forces by up to 3%. Twice the atoms raised silicon's by 11%. VASP's force constants, with our own sum, agreed within about 1% in one cell.", "cautions": ["Some of these results are doubtful; see the notes after them."], "at_300_k_w_per_m_k": 1.59, "its_standard_error_over_the_cells": 0.01, "by_cell_at_300_k_w_per_m_k": {"1": 1.62, "2": 1.62, "3": 1.59, "4": 1.61, "5": 1.53, "6": 1.57}, "thermal_diffusivity_at_300_k_mm2_per_s": 0.639, "by_temperature_w_per_m_k": {"100 K": 0.447, "150 K": 0.795, "200 K": 1.11, "250 K": 1.37, "300 K": 1.59, "400 K": 1.9, "500 K": 2.1, "600 K": 2.23}, "notes_on_the_results": {"cautions": ["In cells 1, 2, 3 and 4, halving or doubling the Gaussian changes the value at 300 K by 10 to 12%.", "In every cell, halving or doubling the Gaussian changes the value at 100 K by 28 to 34%."]}}, "minimum_thermal_conductivity": {"method": "Cahill and Pohl's formula, for comparison, with the speeds of sound from Voigt's averages of VASP's r²SCAN+rVV10 elastic constants. For those a learned potential proposed how the ions follow a strain.", "known_error": "For 17 films, the value at 300 K was a median 0.75 of the measured one, and 0.55 to 1.5 for eight in ten. It told them apart no better than one constant does.", "longitudinal_and_transverse_speeds_km_per_s": [13.1, 7.54], "at_300_k_w_per_m_k": 2.0, "at_high_temperature_w_per_m_k": 4.9}, "thermodynamics": {"method": "Our harmonic sums over the same r²SCAN+rVV10 modes of our DFT code, at constant volume.", "known_error": "They weren't checked against measurements. They leave out anharmonicity, expansion, the glass transition and the configurational entropy.", "heat_capacity_j_per_g_k": {"100 K": 0.137, "150 K": 0.325, "200 K": 0.547, "250 K": 0.778, "300 K": 1.0, "400 K": 1.39, "500 K": 1.69, "600 K": 1.92}, "vibrational_entropy_at_300_k_j_per_k_and_mole_of_atoms": 4.85, "zero_point_energy_mev_per_atom": 193.0}, "vibrations": {"method": "Our sums over the same harmonic r²SCAN+rVV10 modes and Allen–Feldman diffusivities of our DFT code, with the cells pooled. A participation ratio is 1 where all atoms share a mode's energy equally.", "known_error": "They weren't checked against measurements. In four cells of various glasses, VASP's wavenumbers agreed within about 5 cm⁻¹ (root mean square). So small a cell describes the lowest band poorly, and overstates a localised mode's participation ratio.", "columns": ["per cent of the modes", "their mean diffusivity in mm²/s", "per cent of the conductivity at 300 K", "their mean participation ratio at Γ", "per cent of the infrared intensity at Γ, by the Born charges of every cell"], "by_wavenumber_per_cm": {"0 to 200": [1.9, 2.298, 19.5, 0.25, 0.8], "200 to 400": [10.4, 0.88, 35.3, 0.38, 6.6], "400 to 600": [15.2, 0.602, 26.8, 0.41, 7.6], "600 to 800": [15.5, 0.379, 11.8, 0.39, 9.3], "800 to 1000": [15.4, 0.245, 4.5, 0.33, 13.3], "1000 to 1200": [16.4, 0.158, 1.8, 0.27, 19.1], "1200 to 1400": [11.0, 0.081, 0.3, 0.15, 18.4], "1400 to 1600": [3.5, 0.029, 0.0, 0.05, 7.3], "1600 to 1800": [0.8, 0.005, 0.0, 0.02, 1.3], "1800 to 2000": [0.4, 0.001, 0.0, 0.01, 0.5], "2000 to 2200": [1.1, 0.004, 0.0, 0.01, 2.5], "2200 to 2400": [0.6, 0.001, 0.0, 0.01, 1.3], "2400 to 2600": [0.4, 0.0, 0.0, 0.01, 0.5], "2600 to 2800": [0.9, 0.002, 0.0, 0.01, 1.5], "2800 to 3000": [1.0, 0.001, 0.0, 0.01, 1.5], "3000 to 3200": [2.2, 0.001, 0.0, 0.01, 2.3], "3200 to 3400": [1.9, 0.001, 0.0, 0.01, 2.8], "3400 to 3600": [1.3, 0.002, 0.0, 0.01, 3.3], "3600 to 3800": [0.2, 0.0, 0.0, 0.01, 0.1]}}, "dielectric_response": {"method": "Perturbation theory in r²SCAN+rVV10 by our DFT code, on a shifted 2×2×2 mesh, with the ions' part from the harmonic modes at Γ. One soft mode can dominate that part in a cell, so these are medians over every cell.", "known_error": "These weren't checked against measurements, and defect levels in a quenched cell's gap can inflate them. In 16 cells the electronic constant was a median 7% above that of a method in VASP, and the static one 11%. In cell 2, the program warned that the k-points may be too few for this response.", "electronic_dielectric_constant": 8.2, "static_dielectric_constant": 12.2, "mean_born_charges_e": {"B": 0.8, "C": -1.16, "H": 0.05, "N": -2.0}}, "run_times": ["r²SCAN+rVV10 relaxation, perturbation theory with a field and Allen–Feldman sums in our DFT code, 6 runs (124 to 127 atoms): 395 to 486 s each on 16 vCPUs (AMD EPYC)."]}